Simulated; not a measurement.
{"material": "TiN(001) on VSi-ended V₃Si(001) (A15 structure)", "family": "metal films on silicides and a germanide", "design": {"metal": "TiN(001)", "substrate": "V3Si(001):VSi"}, "interface": "TiN(001) on VSi-ended V₃Si(001) (A15 structure)", "metal_structure": "rock salt", "model": "A clean film on a clean face, at 0 K. It is strained to a common cell with at least six of its atoms to a layer, and never to a smaller one or a multiple of that, even where the two lattices match, so it usually meets the face at many different sites. The work of adhesion is the work to part them, or twice the metal's surface energy if that is less. The contact angle follows from it by the Young–Dupré equation.", "method": "r²SCAN+rVV10 with PAW at 450 eV, in the DFT code. The learned potential PET-MAD searched for the face's reconstruction and the film's placing, and DFT relaxed the lowest that it found, with the ceramic's lower half held and the film's outer layers rigid. There is no dipole correction. Each material's crystal and surface energy, and an insulator's band edges, were calculated once beforehand, and aren't among this design's timed runs.", "check_against_measurements": {"summary": "No measurement of wetting was found for these crystals, so the values are unchecked. On insulating oxides and halides, the same method's changes were 0.73 J/m² off, against 0.84 for predicting none.", "properties": {}}, "warnings": ["This face's ending names its highest atoms, or an ionic crystal's highest cation, which needn't make up its whole outer plane.", "The film is perfectly ordered, and none of its elements is let gather at a face. Its contact angle is only formal."], "caution": "Some of these results are doubtful; see the notes after them.", "work_of_adhesion_J_per_m2": 2.56, "work_to_part_J_per_m2": 2.56, "work_to_part_before_sides_relax_J_per_m2": 3.97, "work_to_part_by_PET_MAD_J_per_m2": 1.78, "given_back_as_sides_relax_J_per_m2": {"film": 0.63, "ceramic": 0.78}, "contact_angle_degrees": 64, "metal_surface_energy_J_per_m2": 1.78, "ceramic_surface_energy_mean_of_both_faces_J_per_m2": 2.97, "first_layer_above_highest_ceramic_atom_angstrom": 2.04, "first_layer_to_nearest_ceramic_atom": {"N–V": {"least_angstrom": 2.02, "mean_angstrom": 2.58, "film_atoms": 5, "film_atoms_near_the_least": 3, "near_means_within_angstrom": 0.35}, "N–Si": {"least_angstrom": 2.37, "mean_angstrom": 3.16, "film_atoms": 5, "film_atoms_near_the_least": 1, "near_means_within_angstrom": 0.35}, "Ti–V": {"least_angstrom": 2.57, "mean_angstrom": 2.7, "film_atoms": 5, "film_atoms_near_the_least": 4, "near_means_within_angstrom": 0.35}, "Ti–Si": {"least_angstrom": 2.53, "mean_angstrom": 2.92, "film_atoms": 5, "film_atoms_near_the_least": 2, "near_means_within_angstrom": 0.35}}, "in_the_top_angstrom_of_a_cell_of_the_bare_face": "1 Si and 3 V", "area_angstrom2": 43.6, "film_principal_strains": [-0.0117, -0.0117], "angle_as_laid_between_film_shortest_in_plane_bond_and_face_shortest_repeat_degrees": 26.6, "k_mesh": [4, 4, 1], "crystals": ["V₃Si is indexed in Pm-3n, with a = 4.668 Å, as DFT relaxed it. It started from the Crystallography Open Database's entry 2300555, which PET-MAD relaxed first."], "structure_relaxed_by_PET_MAD": {"cell_angstrom": [[4.668, 4.668, 0.0], [-4.668, 4.668, 0.0], [0.0, 0.0, 27.678]], "elements": ["V", "V", "V", "V", "Si", "Si", "V", "V", "V", "V", "V", "V", "Si", "Si", "V", "V", "V", "V", "V", "V", "Si", "Si", "V", "V", "V", "V", "V", "V", "Si", "Si", "V", "V", "Ti", "Ti", "Ti", "Ti", "Ti", "N", "N", "N", "N", "N", "Ti", "Ti", "Ti", "Ti", "Ti", "N", "N", "N", "N", "N", "Ti", "Ti", "Ti", "Ti", "Ti", "N", "N", "N", "N", "N", "Ti", "Ti", "Ti", "Ti", "Ti", "N", "N", "N", "N", "N"], "positions_angstrom": [[2.337, 5.717, 13.727], [-2.101, 5.82, 13.239], [-2.043, 3.594, 13.721], [1.776, 3.149, 13.8], [4.915, 4.785, 13.786], [0.104, 4.769, 13.194], [0.104, 7.178, 12.679], [-0.021, 2.298, 12.529], [-3.529, 4.662, 11.274], [1.25, 4.697, 11.131], [-1.196, 4.674, 11.143], [3.561, 4.648, 11.387], [2.348, 7.01, 11.368], [2.309, 2.389, 11.192], [0.033, 6.999, 10.187], [-0.026, 2.332, 10.111], [2.334, 5.836, 8.934], [-2.334, 5.836, 8.934], [-2.334, 3.501, 8.934], [2.334, 3.501, 8.934], [0.0, 0.0, 8.934], [-0.0, 4.668, 8.934], [-0.0, 7.002, 7.685], [-0.0, 2.334, 7.685], [-3.548, 4.669, 6.643], [1.12, 4.669, 6.643], [-1.12, 4.668, 6.643], [3.548, 4.668, 6.643], [-2.334, 2.334, 6.595], [-2.334, 7.002, 6.595], [0.0, 7.002, 5.5], [0.0, 2.334, 5.5], [0.256, 4.786, 15.738], [-0.619, 1.97, 15.712], [3.174, 3.803, 15.873], [-2.519, 5.672, 15.836], [1.166, 7.504, 15.816], [1.262, 2.91, 15.767], [0.298, 0.086, 15.837], [-0.645, 6.611, 15.908], [-1.614, 3.786, 15.766], [2.176, 5.678, 15.784], [2.168, 5.687, 17.904], [1.225, 2.886, 17.918], [0.296, 0.088, 17.966], [-0.634, 6.607, 17.974], [-1.574, 3.807, 17.914], [0.298, 4.74, 17.894], [-0.634, 1.952, 17.888], [3.094, 3.819, 17.937], [-2.505, 5.679, 17.926], [1.237, 7.546, 17.927], [0.298, 4.748, 20.066], [-0.635, 1.947, 20.066], [3.1, 3.814, 20.066], [-2.503, 5.682, 20.066], [1.232, 7.549, 20.066], [1.232, 2.881, 20.066], [0.298, 0.08, 20.066], [-0.635, 6.616, 20.066], [-1.569, 3.814, 20.066], [2.166, 5.682, 20.066], [2.166, 5.682, 22.178], [1.232, 2.881, 22.178], [0.298, 0.08, 22.178], [-0.635, 6.616, 22.178], [-1.569, 3.814, 22.178], [0.298, 4.748, 22.178], [-0.635, 1.947, 22.178], [3.1, 3.814, 22.178], [-2.503, 5.682, 22.178], [1.232, 7.549, 22.178]]}, "structure_relaxed_by_DFT": {"cell_angstrom": [[4.668, 4.668, 0.0], [-4.668, 4.668, 0.0], [0.0, 0.0, 27.678]], "elements": ["V", "V", "V", "V", "Si", "Si", "V", "V", "V", "V", "V", "V", "Si", "Si", "V", "V", "V", "V", "V", "V", "Si", "Si", "V", "V", "V", "V", "V", "V", "Si", "Si", "V", "V", "Ti", "Ti", "Ti", "Ti", "Ti", "N", "N", "N", "N", "N", "Ti", "Ti", "Ti", "Ti", "Ti", "N", "N", "N", "N", "N", "Ti", "Ti", "Ti", "Ti", "Ti", "N", "N", "N", "N", "N", "Ti", "Ti", "Ti", "Ti", "Ti", "N", "N", "N", "N", "N"], "positions_angstrom": [[2.303, 5.726, 13.801], [-2.283, 5.818, 13.256], [-2.108, 3.595, 13.768], [1.906, 3.208, 13.787], [4.726, 4.723, 13.619], [0.04, 4.741, 13.241], [0.007, 7.108, 12.645], [-0.049, 2.301, 12.544], [-3.554, 4.66, 11.282], [1.193, 4.7, 11.172], [-1.189, 4.659, 11.165], [3.518, 4.66, 11.301], [2.313, 6.999, 11.376], [2.312, 2.382, 11.172], [0.021, 6.99, 10.162], [-0.041, 2.332, 10.123], [2.334, 5.836, 8.934], [-2.334, 5.836, 8.934], [-2.334, 3.501, 8.934], [2.334, 3.501, 8.934], [0.0, 0.0, 8.934], [0.0, 4.668, 8.934], [-0.0, 7.002, 7.685], [-0.0, 2.334, 7.685], [-3.548, 4.669, 6.643], [1.12, 4.669, 6.643], [-1.12, 4.668, 6.643], [3.548, 4.668, 6.643], [-2.334, 2.334, 6.595], [-2.334, 7.002, 6.595], [0.0, 7.002, 5.5], [0.0, 2.334, 5.5], [0.273, 4.81, 15.756], [-0.537, 1.978, 15.659], [3.211, 3.847, 15.908], [-2.486, 5.706, 15.845], [1.187, 7.556, 15.85], [1.319, 2.955, 15.788], [0.333, 0.12, 15.971], [-0.608, 6.637, 15.98], [-1.586, 3.801, 15.807], [2.205, 5.717, 15.822], [2.202, 5.717, 17.891], [1.257, 2.923, 17.919], [0.325, 0.124, 18.012], [-0.606, 6.627, 18.006], [-1.544, 3.824, 17.908], [0.329, 4.769, 17.939], [-0.607, 1.985, 17.928], [3.121, 3.848, 17.986], [-2.472, 5.706, 17.964], [1.266, 7.574, 17.97], [0.326, 4.776, 20.108], [-0.608, 1.975, 20.108], [3.127, 3.843, 20.108], [-2.475, 5.71, 20.108], [1.26, 7.577, 20.108], [1.26, 2.909, 20.108], [0.326, 0.108, 20.108], [-0.608, 6.644, 20.108], [-1.541, 3.843, 20.108], [2.193, 5.71, 20.108], [2.193, 5.71, 22.22], [1.26, 2.909, 22.22], [0.326, 0.108, 22.22], [-0.608, 6.644, 22.22], [-1.541, 3.843, 22.22], [0.326, 4.776, 22.22], [-0.608, 1.975, 22.22], [3.127, 3.843, 22.22], [-2.475, 5.71, 22.22], [1.26, 7.577, 22.22]]}, "notes_on_the_results": {"warnings": ["The ceramic's top, from which the height is taken, is at its highest V, and 0.22 Å above the bare face's. Of the atoms in its outer 1 Å, 3 of 5 V have risen by 0.33 to 0.37 Å, 1 of 5 V has sunk by 0.18 Å and 1 of 2 Si has sunk by 0.34 Å. The rest have kept their heights within 0.1 Å."]}, "run_times": ["search of a film's placings with PET-MAD (72 atoms): 85 s on 16 vCPUs (AMD EPYC).", "r²SCAN+rVV10 relaxation of a slab, 5 runs (32 to 72 atoms): 47 to 288 s each on 16 vCPUs (AMD EPYC, Intel Xeon)."]}